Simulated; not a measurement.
{"material": "Fm-3m LaSb(100) on Fd-3m YRh₂(100)", "family": "joints between two conductors", "design": {"substrate": "YRh2", "film": "LaSb", "fit": 1}, "method": "One abrupt interface between two stoichiometric slabs in vacuum, at 0 K, with the film strained to the substrate. Indices are on the axes of each space group's standard setting. Each crystal was relaxed beforehand in r²SCAN+rVV10 in VASP. The learned potential PET-MAD ranked its faces and endings, and with D3 chose the arrangement, and but for magnetic metals and some other magnets set the film's thinning and inner displacements and each slab's far face, which DFT holds as they are. r²SCAN+rVV10 in our DFT code (PAW, 480 eV, dipole correction) relaxed up to 6 Å on each side of the interface, and the same atoms of each slab alone, for up to three pairs of endings. The values are those of the pair with the highest work of separation less the cost of its two cuts, which is the potential's less what the bare slabs gain in DFT.", "check_against_measurements": {"summary": "The works were compared with published values for 30 pairs. The 6 pairs of solid elements, whose values rest on estimated surface energies, were 0.27 J/m² off (root mean square), but the 24 of a metal on a carbide, nitride or boride, mostly measured as liquid drops and then raised by 28% (the median by which the solid metals' calculated surface energies exceed their liquids' measured surface tensions), were 1.3 J/m² too high on average, and their differences hardly beat predicting none (1.15 against 1.26 J/m²). The work functions of 41 faces, nearly all of elements, were 0.31 eV off, and 0.11 eV too low on average. Works between other compounds, and the distance, are unchecked. About a fifth of the library was added after this comparison: most of its magnets, ordered alloys and semimetals, every crystal of over 24 atoms, and those with Pr, Nd or a noble gas.", "properties": {"work of separation": {"bar": "missed, with an error in a change of 1.18 J/m², against a bar of 0.45 and 1.44 for predicting no change", "least_change_taken_as_resolved": "1.45 J/m²"}, "contact potential": {"bar": "missed, with an error in a change of 0.41 eV, against a bar of 0.30 and 0.82 for predicting no change", "least_change_taken_as_resolved": "0.45 eV"}}}, "warnings": ["Nothing tests how far the two crystals would react in time, or whether this interface could be grown. Other faces, endings or oxygen contents can give very different values."], "caution": "Some of these results are doubtful; see the notes after them.", "substrate": {"formula": "YRh2", "space_group": "Fd-3m", "lattice_lengths_A": [7.482, 7.482, 7.482], "face": "(100)", "cells_in_the_ending": 1, "outer_planes_before_relaxing": "Rh₂, Y at 0.9 Å, Rh₂ at 1.9 Å, Y at 2.8 Å", "on_the_relaxed_bare_face": "each element's outermost atom lies at a depth of 0.0 Å for Rh and 0.6 Å for Y", "bare_work_function_eV": 4.32}, "film": {"formula": "LaSb", "space_group": "Fm-3m", "lattice_lengths_A": [6.539, 6.539, 6.539], "face": "(100)", "cells_in_the_ending": 1, "outer_planes_before_relaxing": "LaSb, LaSb at 3.3 Å", "on_the_relaxed_bare_face": "each element's outermost atom lies at a depth of 0.0 Å for Sb and 0.1 Å for La", "note": "The lattice lengths are the unstrained crystal's, and the bare levels the strained film's.", "bare_work_function_eV": 3.96}, "fit": "5 cells of LaSb(100) on 4 of YRh₂(100), with [031] along [011], in 112.0 Å² and 124 atoms; the film is strained by +2.3% and +2.3% in the plane and −0.4% along its normal", "values": {"work_of_separation_J_per_m2": 2.08, "shortest_distance_across_A": 2.54, "contact_potential_eV": -0.36}, "standard_errors": {"contact_potential_eV": 0.2}, "definitions": {"work_of_separation_J_per_m2": "The energy to part the interface into two relaxed slabs, with the film still strained.", "shortest_distance_across_A": "The shortest distance between an atom of the substrate and one of the film.", "contact_potential_eV": "The film's work function less the substrate's, on the bare faces that join.", "standard_errors": "Rough allowances for tied endings, a field in a slab, charge in r²SCAN's bands or a semimetal's gap on the k-mesh. They aren't statistical, and leave out the method's own error."}, "search": ["the learned potential PET-MAD, with D3's dispersion, relaxed 30 placings of 3 pairs of endings, and has a work of separation of 2.08 J/m² for this one", "YRh₂ ends, before relaxing and in one cell of its face, in Rh₂, Y at 0.9 Å, Rh₂ at 1.9 Å, Y at 2.8 Å", "LaSb ends, before relaxing and in one cell of its face, in LaSb, LaSb at 3.3 Å"], "other_endings": ["in the same DFT with YRh₂ ending in Rh, Y at 0.9 Å, Rh₂ at 1.9 Å, Y at 2.8 Å (the cut goes through a plane of Rh₂, and leaves it partly filled, with Rh), which ranks 0.33 J/m² behind: contact potential +0.23 eV and work of separation 1.92 J/m², with a bare work function of 3.73 eV for YRh₂ and La–Rh nearest across (its joined cell's furthest atom, of Rh, moved 2.29 Å; less sure, for a rearranged joined cell)", "in the same DFT with YRh₂ ending in Y, Rh₂ at 0.9 Å, Y at 1.9 Å, Rh₂ at 2.8 Å, which ranks 0.63 J/m² behind: contact potential +0.75 eV and work of separation 1.46 J/m², with a bare work function of 3.21 eV for YRh₂ and Sb–Rh nearest across (its joined cell's furthest atom, of Sb, moved 1.07 Å)"], "bonding": "shortest distance across 2.54 Å (La–Rh, the film's atom first); contacts within 1.17 times their covalent radii and 0.7 Å of both atoms' shortest: La–Rh 6.3 per nm² at 2.54–3.17 Å, Sb–Rh 8.0 per nm² at 2.60–3.23 Å, Sb–Y 2.7 per nm² at 3.11–3.17 Å, La–Y 1.8 per nm² at 3.50–3.53 Å", "structure": {"cell_A": [[10.581, 0.0, 0.0], [0.0, 10.581, 0.0], [0.0, 0.0, 38.4]], "symbols": "Y Rh Rh Y Rh Rh Y Rh Rh Y Rh Rh Y Rh Rh Y Rh Rh Y Rh Rh Y Rh Rh Y Rh Rh Y Rh Rh Y Rh Rh Y Rh Rh Y Rh Rh Y Rh Rh Y Rh Rh Y Rh Rh Y Rh Rh Y Rh Rh Y Rh Rh Y Rh Rh Y Rh Rh Y Rh Rh Y Rh Rh Y Rh Rh Y Rh Rh Y Rh Rh Y Rh Rh Y Rh Rh La Sb La Sb La Sb La Sb La Sb La Sb La Sb La Sb La Sb La Sb La Sb La Sb La Sb La Sb La Sb La Sb La Sb La Sb La Sb La Sb", "substrate_atoms": 84, "positions_from_the_learned_potential_A": [[0.0, 2.64, 7.27], [2.65, 1.25, 8.06], [2.65, 4.03, 8.06], [10.58, 10.57, 9.13], [1.32, 2.64, 9.84], [3.95, 2.64, 9.85], [2.64, 0.0, 10.88], [0.0, 3.95, 11.76], [0.0, 1.33, 11.76], [2.65, 2.65, 12.71], [3.97, -0.0, 13.65], [1.32, -0.0, 13.65], [10.57, 2.65, 14.61], [2.64, 1.31, 15.49], [2.62, 3.98, 15.48], [10.52, 0.01, 16.45], [1.34, 2.59, 17.33], [3.97, 2.76, 17.26], [2.63, 10.47, 18.2], [0.5, 4.07, 19.38], [0.25, 1.29, 19.35], [0.0, 7.93, 7.27], [2.65, 6.54, 8.06], [2.65, 9.32, 8.06], [10.58, 5.28, 9.13], [1.32, 7.93, 9.84], [3.95, 7.93, 9.85], [2.64, 5.29, 10.88], [0.0, 9.24, 11.76], [0.0, 6.62, 11.76], [2.65, 7.94, 12.71], [3.97, 5.29, 13.65], [1.32, 5.29, 13.65], [10.58, 7.93, 14.61], [2.64, 6.59, 15.53], [2.66, 9.24, 15.51], [10.56, 5.26, 16.47], [1.25, 7.98, 17.37], [4.02, 7.89, 17.39], [2.67, 5.47, 18.31], [10.46, 9.27, 19.22], [10.42, 6.61, 19.1], [5.29, 2.64, 7.27], [7.94, 1.25, 8.06], [7.94, 4.03, 8.06], [5.29, 10.57, 9.13], [6.61, 2.64, 9.84], [9.24, 2.64, 9.85], [7.93, 0.0, 10.88], [5.29, 3.95, 11.76], [5.29, 1.33, 11.76], [7.94, 2.65, 12.71], [9.26, -0.0, 13.65], [6.61, -0.0, 13.65], [5.31, 2.68, 14.59], [7.98, 1.32, 15.59], [7.96, 3.96, 15.59], [5.32, 0.02, 16.38], [6.59, 2.59, 17.42], [9.33, 2.63, 17.53], [7.88, 0.06, 18.42], [5.11, 3.99, 19.22], [4.98, 1.3, 19.17], [5.29, 7.93, 7.27], [7.94, 6.54, 8.06], [7.94, 9.32, 8.06], [5.29, 5.28, 9.13], [6.61, 7.93, 9.84], [9.24, 7.93, 9.85], [7.93, 5.29, 10.88], [5.29, 9.24, 11.76], [5.29, 6.62, 11.76], [7.94, 7.94, 12.71], [9.26, 5.29, 13.65], [6.61, 5.29, 13.65], [5.3, 7.91, 14.61], [7.93, 6.6, 15.54], [7.88, 9.26, 15.51], [5.35, 5.3, 16.48], [6.65, 7.91, 17.46], [9.2, 7.94, 17.35], [7.98, 5.03, 18.47], [5.32, 9.31, 19.14], [5.34, 6.6, 19.35], [6.87, 4.14, 30.96], [7.93, 7.31, 31.13], [7.93, 7.32, 27.88], [6.87, 4.14, 27.83], [6.88, 4.21, 24.61], [7.94, 7.35, 24.51], [7.96, 7.53, 20.95], [6.82, 4.37, 21.32], [8.99, 10.49, 30.96], [10.05, 3.08, 31.13], [10.05, 3.08, 27.88], [8.98, 10.49, 27.83], [9.01, 10.46, 24.59], [10.05, 3.05, 24.66], [9.78, 3.06, 21.44], [9.11, 10.54, 21.27], [2.64, 2.03, 30.96], [3.7, 5.2, 31.13], [3.7, 5.2, 27.88], [2.63, 2.03, 27.83], [2.62, 2.01, 24.67], [3.69, 5.17, 24.72], [3.72, 5.13, 21.62], [2.62, 2.38, 20.19], [4.75, 8.38, 30.96], [5.81, 0.97, 31.13], [5.82, 0.97, 27.88], [4.75, 8.37, 27.83], [4.79, 8.39, 24.61], [5.78, 1.0, 24.64], [5.86, 1.09, 21.44], [4.7, 8.28, 21.41], [0.52, 6.26, 30.96], [1.58, 9.43, 31.13], [1.58, 9.43, 27.88], [0.52, 6.26, 27.83], [0.47, 6.23, 24.64], [1.58, 9.45, 24.56], [1.5, 9.08, 21.32], [0.59, 5.97, 21.48]], "relaxed_positions_A": [[0.0, 2.64, 7.27], [2.65, 1.25, 8.06], [2.65, 4.03, 8.06], [10.58, 10.57, 9.13], [1.32, 2.64, 9.84], [3.95, 2.64, 9.85], [2.64, 0.0, 10.88], [0.0, 3.95, 11.76], [0.0, 1.33, 11.76], [2.65, 2.65, 12.71], [3.97, 0.0, 13.65], [1.32, 0.0, 13.65], [10.58, 2.66, 14.64], [2.66, 1.33, 15.5], [2.64, 4.02, 15.51], [10.55, 0.02, 16.48], [1.35, 2.64, 17.33], [3.94, 2.82, 17.34], [2.63, 10.68, 18.35], [0.14, 4.08, 19.11], [0.12, 1.36, 19.28], [0.0, 7.93, 7.27], [2.65, 6.54, 8.06], [2.65, 9.32, 8.06], [10.58, 5.28, 9.13], [1.32, 7.93, 9.84], [3.95, 7.93, 9.85], [2.64, 5.29, 10.88], [0.0, 9.24, 11.76], [0.0, 6.62, 11.76], [2.65, 7.94, 12.71], [3.97, 5.29, 13.65], [1.32, 5.29, 13.65], [10.58, 7.95, 14.62], [2.64, 6.63, 15.52], [2.66, 9.29, 15.53], [10.56, 5.31, 16.48], [1.29, 8.01, 17.37], [3.97, 7.94, 17.38], [2.63, 5.53, 18.44], [10.52, 9.3, 19.18], [10.4, 6.69, 19.13], [5.29, 2.64, 7.27], [7.94, 1.25, 8.06], [7.94, 4.03, 8.06], [5.29, 10.57, 9.13], [6.61, 2.64, 9.84], [9.24, 2.64, 9.85], [7.93, 0.0, 10.88], [5.29, 3.95, 11.76], [5.29, 1.33, 11.76], [7.94, 2.65, 12.71], [9.26, 0.0, 13.65], [6.61, 0.0, 13.65], [5.3, 2.67, 14.62], [7.94, 1.3, 15.52], [7.93, 3.97, 15.55], [5.3, 0.03, 16.44], [6.58, 2.53, 17.39], [9.28, 2.59, 17.39], [7.92, 0.09, 18.47], [5.33, 4.05, 19.2], [5.0, 1.41, 19.25], [5.29, 7.93, 7.27], [7.94, 6.54, 8.06], [7.94, 9.32, 8.06], [5.29, 5.28, 9.13], [6.61, 7.93, 9.84], [9.24, 7.93, 9.85], [7.93, 5.29, 10.88], [5.29, 9.24, 11.76], [5.29, 6.62, 11.76], [7.94, 7.94, 12.71], [9.26, 5.29, 13.65], [6.61, 5.29, 13.65], [5.28, 7.94, 14.6], [7.91, 6.59, 15.54], [7.89, 9.27, 15.49], [5.3, 5.32, 16.46], [6.62, 7.96, 17.38], [9.19, 7.97, 17.33], [7.98, 4.98, 18.43], [5.33, 9.33, 19.15], [5.37, 6.66, 19.24], [7.02, 3.93, 30.97], [8.08, 7.1, 31.15], [8.09, 7.1, 27.89], [7.02, 3.93, 27.84], [7.03, 3.98, 24.61], [8.1, 7.14, 24.52], [8.13, 7.33, 21.06], [7.09, 4.08, 21.32], [9.14, 10.28, 30.97], [10.2, 2.87, 31.15], [10.2, 2.87, 27.89], [9.13, 10.28, 27.84], [9.15, 10.26, 24.61], [10.19, 2.86, 24.7], [10.12, 2.89, 21.5], [9.19, 10.41, 21.3], [2.79, 1.82, 30.97], [3.85, 4.99, 31.15], [3.85, 4.99, 27.89], [2.79, 1.81, 27.84], [2.77, 1.76, 24.58], [3.84, 4.98, 24.7], [3.98, 4.71, 21.56], [2.75, 1.62, 21.13], [4.91, 8.16, 30.97], [5.97, 0.75, 31.15], [5.97, 0.76, 27.89], [4.9, 8.16, 27.84], [4.92, 8.16, 24.62], [5.96, 0.77, 24.7], [5.94, 0.78, 21.52], [4.86, 8.08, 21.38], [0.67, 6.05, 30.97], [1.73, 9.22, 31.15], [1.74, 9.22, 27.89], [0.67, 6.05, 27.84], [0.65, 6.04, 24.61], [1.72, 9.18, 24.61], [1.64, 9.0, 21.34], [0.9, 5.78, 21.31]], "largest_force_eV_per_A": 0.052}, "notes_on_the_results": {"warnings": ["LaSb has few states at its Fermi level, which its faces, strain or doping can therefore move, and it's calculated without spin–orbit coupling. On this k-mesh its slab shows a gap of 0.41 eV, within which that level is unsure, and the standard errors allow half of it."]}, "run_times": ["structure search with the learned potential PET-MAD and D3 (124 atoms): 285 s on 16 vCPUs (AMD EPYC).", "r²SCAN+rVV10 relaxation of a slab in our DFT code, 7 runs (40 to 124 atoms): 56 to 941 s each on 16 vCPUs (AMD EPYC).", "r²SCAN+rVV10 single point of a slab in our DFT code, 3 runs (124 atoms): 243 to 461 s each on 60 vCPUs (Intel Xeon).", "r²SCAN+rVV10 single point of a slab in our DFT code, 4 runs (40 to 84 atoms): 51 to 507 s each on 16 vCPUs (AMD EPYC, Intel Xeon)."]}